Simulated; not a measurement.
{"material": "amorphous Al₁O₁.₀₉N₀.₂₇ on InGaAs₂", "family": "amorphous insulators on silicon, germanium and other cubic channels", "design": {"channel": "InGaAs2", "host": "Al", "guest": null, "share": 0.4, "nitrogen": 0.2}, "what": "one periodic stack of amorphous Al₁O₁.₀₉N₀.₂₇ and InGaAs₂(001), with two interfaces", "formula": "Al75Ga24In24As40N23O90", "method": "A stack is periodic, with two abrupt interfaces on InGaAs₂(001), and has no native oxide, interlayer, hydrogen or fixed charge. Both of the channel's faces end in Ga and In. The insulator has just enough extra anions to take the electrons of the faces' cut bonds. The channel is an unstrained, ordered cell of eight atoms, and not a random alloy. The insulator was melted and quenched between the faces by the learned potential PET-MAD, with every mass set to 25 u, under restraints that keep the channel whole, its back bonds free of anions, the anions apart and the film unpolarised. Then r²SCAN relaxed it for up to about eight steps at one k-point, with the channel's inner planes held, and lined up the two sides by the potentials at their atoms. The insulator's edges are medians over 6 cells of the glass alone, which PET-MAD quenched and r²SCAN relaxed. They are from PBE0 with 1/ε∞ of exact exchange, in one snapshot of PET-MAD's zero-point and 300 K vibrations. The channel's edges are HSE06's at r²SCAN's lattice, with the valence edge raised as spin–orbit coupling raises r²SCAN's. The code is our DFT code, but for the channel's lattice and spin–orbit shift and the glass's ε∞, which are VASP's.", "check_against_measurements": {"summary": "This method failed its check, against internal photoemission from one group on 12 channels and photoemission from seven groups on silicon. Between channels, a change in the insulator's conduction edge over the channel's valence edge was 0.68 eV off (root mean square), where 0.5 was allowed and predicting no change gives 0.70. A change of insulator was 0.69 eV off for electrons, against 0.64, and 0.87 for holes, against 0.92. Without silica, both were about twice as far off as predicting no change. Against internal photoemission, the conduction edges of insulators other than silica lay 0.5 eV too low on silicon, on average, and 0.5 eV too high on germanium. Barriers for holes were 0.7 eV too high on average, and Al₂O₃'s and HfO₂'s on silicon 0.9 to 2.3 eV too high. Nine of the alloy channels weren't compared, SiGe among them. The channel's gap, which the barrier for electrons subtracts, is unchecked, as are the density, the permittivity and the bonds.", "properties": {}}, "caveats": ["The potential feels no long-range field, and it sets where the ions near the interface end up, and so the interface's dipole. Melting eight pairs again in r²SCAN moved their mean barriers by up to 0.7 eV, and the standard errors leave that out.", "A stack has a gap if r²SCAN gives it over 0.3 eV at its one k-point. The others are averaged in, and the mean is unsound if they are the majority.", "By our own rule, a cell is partly crystallised if its cations' strongest Bragg peak is over half a perfect crystal's. Glassy ones have 0.15 to 0.4 of it, and some lie between.", "The hybrid's gaps of these glasses can miss those of real films by about 2 eV either way. Silica's is 9.9 eV against a measured 8.9 (Afanas'ev and Stesmans, 2000)."], "against_photoemission": "This very pair wasn't compared. In the check's Al₂O₃ on InGaAs₂, the insulator's conduction edge over the channel's valence edge is 0.27 eV below one group's measured value, and the barrier for holes is 1.33 eV above what follows from that group's gap of the insulator. Nitrogen moves the valence edge, and this design may miss by another amount.", "this_stack": {"electron_barrier_ev": 2.883, "hole_barrier_ev": 2.524, "r2scan_gap_at_one_k_point_ev": 1.21}, "mean_of_all_stacks": {"electron_barrier_ev": 2.731, "hole_barrier_ev": 2.672, "percent_with_a_gap": 90.0}, "partly_crystallised": false, "strongest_bragg_peak_of_the_cations": 0.131, "mean_atom_of_the_channel_faces": {"bonds_to_insulator_anions": 2.188, "bonds_to_insulator_cations": 0.5, "bonds_along_the_face": 0.0, "share_with_under_four_bonds": 0.0}, "largest_force_left_ev_angstrom": 0.085, "quench_ps": 14.4, "structure_from_learned_potential": {"lattice_angstrom": [[11.782, 0.0, 0.0], [0.0, 11.782, 0.0], [0.0, 0.0, 32.429]], "sites_fractional": [["Ga", 0.9989, 0.0116, 0.4425], ["In", 0.2731, 0.254, 0.453], ["Ga", 0.9842, 0.4958, 0.4621], ["In", 0.2956, 0.8002, 0.4624], ["Ga", 0.4965, 0.0003, 0.4466], ["In", 0.7425, 0.284, 0.4707], ["Ga", 0.5211, 0.5697, 0.4449], ["In", 0.7821, 0.782, 0.452], ["As", 0.1232, 0.3859, 0.417], ["As", 0.3902, 0.1303, 0.4029], ["As", 0.1317, 0.8814, 0.411], ["As", 0.3823, 0.6623, 0.404], ["As", 0.6134, 0.3878, 0.4129], ["As", 0.8795, 0.1565, 0.4103], ["As", 0.633, 0.8897, 0.4055], ["As", 0.8982, 0.6306, 0.4108], ["Ga", 0.0047, 0.2594, 0.3645], ["In", 0.2518, 0.0024, 0.3608], ["Ga", 0.0113, 0.7533, 0.3642], ["In", 0.2561, 0.5096, 0.3652], ["Ga", 0.5108, 0.2595, 0.3626], ["In", 0.765, 0.0185, 0.3625], ["Ga", 0.5133, 0.764, 0.3608], ["In", 0.7554, 0.5047, 0.3655], ["As", 0.1151, 0.125, 0.3179], ["As", 0.385, 0.375, 0.3179], ["As", 0.1151, 0.625, 0.3179], ["As", 0.385, 0.875, 0.3179], ["As", 0.6151, 0.125, 0.3179], ["As", 0.885, 0.375, 0.3179], ["As", 0.6151, 0.625, 0.3179], ["As", 0.885, 0.875, 0.3179], ["Ga", 0.0, 0.0, 0.2725], ["In", 0.25, 0.25, 0.2725], ["Ga", 0.0, 0.5, 0.2725], ["In", 0.25, 0.75, 0.2725], ["Ga", 0.5, 0.0, 0.2725], ["In", 0.75, 0.25, 0.2725], ["Ga", 0.5, 0.5, 0.2725], ["In", 0.75, 0.75, 0.2725], ["As", 0.1151, 0.375, 0.2271], ["As", 0.385, 0.125, 0.2271], ["As", 0.1151, 0.875, 0.2271], ["As", 0.385, 0.625, 0.2271], ["As", 0.6151, 0.375, 0.2271], ["As", 0.885, 0.125, 0.2271], ["As", 0.6151, 0.875, 0.2271], ["As", 0.885, 0.625, 0.2271], ["Ga", 0.0, 0.25, 0.1817], ["In", 0.25, 0.0, 0.1817], ["Ga", 0.0, 0.75, 0.1817], ["In", 0.25, 0.5, 0.1817], ["Ga", 0.5, 0.25, 0.1817], ["In", 0.75, 0.0, 0.1817], ["Ga", 0.5, 0.75, 0.1817], ["In", 0.75, 0.5, 0.1817], ["As", 0.1151, 0.125, 0.1362], ["As", 0.385, 0.375, 0.1362], ["As", 0.1151, 0.625, 0.1362], ["As", 0.385, 0.875, 0.1362], ["As", 0.6151, 0.125, 0.1362], ["As", 0.885, 0.375, 0.1362], ["As", 0.6151, 0.625, 0.1362], ["As", 0.885, 0.875, 0.1362], ["Ga", 0.9984, 0.0126, 0.0884], ["In", 0.2469, 0.2519, 0.0911], ["Ga", 0.9944, 0.5036, 0.0922], ["In", 0.2571, 0.7435, 0.0908], ["Ga", 0.501, 0.996, 0.0914], ["In", 0.7582, 0.2434, 0.0907], ["Ga", 0.4995, 0.4981, 0.091], ["In", 0.741, 0.7569, 0.0911], ["As", 0.1045, 0.3783, 0.0457], ["As", 0.3723, 0.1089, 0.0492], ["As", 0.1185, 0.8774, 0.0505], ["As", 0.38, 0.6106, 0.0413], ["As", 0.6225, 0.3744, 0.0494], ["As", 0.8809, 0.1312, 0.0367], ["As", 0.6143, 0.876, 0.0404], ["As", 0.8802, 0.635, 0.0474], ["Ga", 0.9767, 0.2877, 0.9935], ["In", 0.2666, 0.9573, 0.9992], ["Ga", 0.9825, 0.7804, 0.006], ["In", 0.1923, 0.5331, 0.9999], ["Ga", 0.5183, 0.2164, 0.0165], ["In", 0.7581, 0.9817, 0.9884], ["Ga", 0.492, 0.7475, 0.999], ["In", 0.7693, 0.4923, 0.0027], ["Al", 0.9193, 0.3131, 0.5349], ["O", 0.8948, 0.4927, 0.7248], ["O", 0.2445, 0.6715, 0.7563], ["O", 0.3453, 0.9988, 0.6281], ["Al", 0.9071, 0.4269, 0.7742], ["Al", 0.5589, 0.5842, 0.8353], ["Al", 0.6585, 0.7597, 0.9077], ["N", 0.1078, 0.937, 0.628], ["O", 0.3425, 0.0407, 0.7157], ["N", 0.0434, 0.3937, 0.8753], ["O", 0.2468, 0.8267, 0.8244], ["O", 0.9296, 0.9177, 0.7213], ["Al", 0.3364, 0.9454, 0.8297], ["O", 0.1771, 0.1422, 0.5754], ["O", 0.7844, 0.6867, 0.9188], ["Al", 0.2649, 0.6663, 0.6993], ["O", 0.6249, 0.1287, 0.9876], ["Al", 0.3439, 0.6205, 0.5314], ["Al", 0.3277, 0.3336, 0.744], ["Al", 0.9999, 0.945, 0.9328], ["Al", 0.3654, 0.5862, 0.775], ["O", 0.7452, 0.0493, 0.8415], ["O", 0.1626, 0.9158, 0.7561], ["Al", 0.8177, 0.6985, 0.6273], ["O", 0.7054, 0.5515, 0.5429], ["Al", 0.9461, 0.4508, 0.9153], ["Al", 0.1592, 0.7745, 0.7817], ["O", 0.227, 0.2299, 0.7438], ["O", 0.835, 0.3963, 0.5708], ["N", 0.21, 0.4298, 0.9442], ["O", 0.9418, 0.9213, 0.5532], ["Al", 0.8542, 0.5972, 0.537], ["Al", 0.7424, 0.7565, 0.8111], ["Al", 0.9409, 0.6717, 0.7987], ["O", 0.0311, 0.3324, 0.7812], ["O", 0.5928, 0.7764, 0.5397], ["O", 0.0925, 0.713, 0.586], ["Al", 0.9048, 0.7221, 0.8925], ["N", 0.4726, 0.5631, 0.5025], ["Al", 0.1103, 0.6976, 0.9256], ["N", 0.3209, 0.076, 0.7955], ["N", 0.5506, 0.0946, 0.8952], ["Al", 0.3187, 0.5092, 0.5994], ["Al", 0.613, 0.594, 0.6582], ["O", 0.8228, 0.7309, 0.5148], ["O", 0.7979, 0.3199, 0.7735], ["O", 0.3801, 0.6581, 0.5833], ["O", 0.1587, 0.2203, 0.8508], ["Al", 0.5438, 0.2186, 0.8624], ["O", 0.6948, 0.2119, 0.6919], ["O", 0.4514, 0.8854, 0.4834], ["O", 0.8255, 0.37, 0.9001], ["Al", 0.162, 0.07, 0.5256], ["O", 0.6866, 0.9053, 0.9197], ["O", 0.7109, 0.9441, 0.7016], ["O", 0.0074, 0.2417, 0.9362], ["Al", 0.4533, 0.3096, 0.5973], ["N", 0.6055, 0.34, 0.6108], ["O", 0.5651, 0.4768, 0.7997], ["Al", 0.4184, 0.7052, 0.6332], ["O", 0.0011, 0.597, 0.9005], ["O", 0.3512, 0.3821, 0.6942], ["Al", 0.8824, 0.0333, 0.514], ["Al", 0.0694, 0.8686, 0.579], ["O", 0.5445, 0.9507, 0.5779], ["O", 0.9372, 0.0313, 0.8949], ["O", 0.8453, 0.1844, 0.5199], ["N", 0.4112, 0.6526, 0.8256], ["O", 0.4666, 0.2676, 0.9643], ["N", 0.8008, 0.6585, 0.7746], ["O", 0.8256, 0.3799, 0.6548], ["Al", 0.3491, 0.341, 0.9452], ["Al", 0.1327, 0.3129, 0.9109], ["O", 0.8945, 0.6199, 0.5883], ["Al", 0.6, 0.1905, 0.9391], ["Al", 0.28, 0.5263, 0.9067], ["N", 0.6278, 0.7315, 0.8489], ["O", 0.2565, 0.2306, 0.9242], ["O", 0.7895, 0.1072, 0.7596], ["Al", 0.2944, 0.1772, 0.8373], ["O", 0.1094, 0.3685, 0.6949], ["Al", 0.4591, 0.4841, 0.6925], ["O", 0.5624, 0.0619, 0.7473], ["Al", 0.6303, 0.0729, 0.6969], ["O", 0.3603, 0.0328, 0.9496], ["O", 0.7623, 0.8129, 0.5971], ["N", 0.4183, 0.8638, 0.8821], ["O", 0.6198, 0.2458, 0.8176], ["O", 0.6522, 0.6628, 0.7056], ["O", 0.093, 0.6773, 0.9785], ["O", 0.9972, 0.573, 0.5145], ["O", 0.2299, 0.5215, 0.8558], ["Al", 0.8981, 0.0424, 0.8428], ["O", 0.4325, 0.4333, 0.567], ["O", 0.5344, 0.0751, 0.4977], ["Al", 0.5626, 0.9175, 0.7631], ["Al", 0.8124, 0.8479, 0.5475], ["Al", 0.6893, 0.4182, 0.9047], ["O", 0.0364, 0.0717, 0.4968], ["N", 0.4383, 0.171, 0.5744], ["Al", 0.2421, 0.0833, 0.9224], ["Al", 0.2266, 0.4093, 0.6638], ["N", 0.5682, 0.7569, 0.6394], ["Al", 0.4373, 0.0004, 0.9051], ["Al", 0.6093, 0.642, 0.5159], ["O", 0.6009, 0.3031, 0.9018], ["Al", 0.2213, 0.0642, 0.7502], ["O", 0.073, 0.105, 0.7461], ["O", 0.6041, 0.5225, 0.8819], ["Al", 0.6944, 0.0311, 0.8917], ["Al", 0.4962, 0.3484, 0.7988], ["O", 0.3507, 0.4357, 0.7811], ["Al", 0.1819, 0.838, 0.658], ["O", 0.9391, 0.2636, 0.709], ["Al", 0.4737, 0.0554, 0.6074], ["O", 0.7014, 0.8784, 0.7792], ["Al", 0.9777, 0.775, 0.7074], ["O", 0.6237, 0.3509, 0.519], ["Al", 0.0767, 0.2559, 0.735], ["O", 0.4669, 0.5597, 0.6453], ["Al", 0.3825, 0.7695, 0.9253], ["Al", 0.6783, 0.3419, 0.6593], ["O", 0.4071, 0.2995, 0.494], ["Al", 0.6104, 0.8203, 0.5921], ["O", 0.1362, 0.0034, 0.9444], ["Al", 0.68, 0.4041, 0.5663], ["Al", 0.631, 0.808, 0.6893], ["O", 0.4553, 0.2608, 0.7555], ["N", 0.9129, 0.896, 0.9758], ["O", 0.1842, 0.9412, 0.552], ["Al", 0.0781, 0.5298, 0.8485], ["Al", 0.9566, 0.4045, 0.6845], ["O", 0.1083, 0.6736, 0.8278], ["O", 0.2276, 0.5269, 0.5547], ["Al", 0.8619, 0.4839, 0.616], ["Al", 0.8029, 0.9567, 0.7486], ["Al", 0.1257, 0.6317, 0.5385], ["O", 0.9205, 0.4301, 0.9704], ["Al", 0.8817, 0.2094, 0.9012], ["O", 0.4141, 0.4717, 0.9242], ["Al", 0.7957, 0.6239, 0.7214], ["Al", 0.0942, 0.6224, 0.6377], ["Al", 0.5404, 0.551, 0.9312], ["O", 0.0236, 0.8093, 0.9081], ["O", 0.0195, 0.7474, 0.7611], ["O", 0.0566, 0.3211, 0.5523], ["Al", 0.571, 0.9351, 0.5227], ["N", 0.5278, 0.7022, 0.9407], ["O", 0.5292, 0.0394, 0.6593], ["N", 0.9002, 0.2015, 0.8426], ["O", 0.4688, 0.8982, 0.8036], ["N", 0.3288, 0.7958, 0.6685], ["O", 0.9323, 0.964, 0.7995], ["O", 0.7297, 0.9573, 0.5259], ["O", 0.8858, 0.3911, 0.4878], ["O", 0.9618, 0.5238, 0.8117], ["O", 0.2812, 0.1225, 0.4995], ["Al", 0.1754, 0.2896, 0.5801], ["N", 0.2585, 0.6832, 0.9081], ["Al", 0.2169, 0.0159, 0.6021], ["O", 0.4045, 0.5943, 0.7219], ["O", 0.3094, 0.0568, 0.8734], ["O", 0.6564, 0.4783, 0.9539], ["Al", 0.4264, 0.1146, 0.7551], ["Al", 0.7634, 0.1961, 0.8088], ["O", 0.4143, 0.2713, 0.8421], ["Al", 0.2591, 0.6827, 0.8482], ["O", 0.6043, 0.4485, 0.689], ["O", 0.3598, 0.8174, 0.9767], ["O", 0.8783, 0.9399, 0.4687], ["N", 0.2786, 0.3505, 0.6144], ["Al", 0.0311, 0.2836, 0.8335], ["Al", 0.4865, 0.7873, 0.8398], ["O", 0.8766, 0.754, 0.841], ["O", 0.7331, 0.5695, 0.6289], ["Al", 0.4061, 0.9388, 0.68], ["Al", 0.0235, 0.9706, 0.758], ["Al", 0.4233, 0.1626, 0.5197], ["O", 0.9974, 0.502, 0.6419], ["N", 0.2319, 0.7006, 0.5067], ["O", 0.5096, 0.8623, 0.7164], ["N", 0.2383, 0.5618, 0.65], ["Al", 0.4832, 0.4117, 0.5165], ["N", 0.1079, 0.7237, 0.6821], ["O", 0.7566, 0.1453, 0.9232], ["Al", 0.8076, 0.2302, 0.7291], ["O", 0.6486, 0.6528, 0.4634], ["N", 0.8593, 0.7144, 0.6799]]}, "structure_after_r2scan": {"lattice_angstrom": [[11.782, 0.0, 0.0], [0.0, 11.782, 0.0], [0.0, 0.0, 32.429]], "sites_fractional": [["Ga", 0.991, 0.0007, 0.4419], ["In", 0.264, 0.2387, 0.4528], ["Ga", 0.9766, 0.4794, 0.4621], ["In", 0.2874, 0.7846, 0.4632], ["Ga", 0.4892, 0.9874, 0.446], ["In", 0.7364, 0.2656, 0.4701], ["Ga", 0.5153, 0.5544, 0.4433], ["In", 0.7753, 0.7673, 0.4525], ["As", 0.1184, 0.3755, 0.4169], ["As", 0.3874, 0.1229, 0.4025], ["As", 0.1273, 0.8732, 0.4114], ["As", 0.3792, 0.6554, 0.4034], ["As", 0.6106, 0.3776, 0.4125], ["As", 0.8761, 0.1497, 0.41], ["As", 0.6287, 0.8798, 0.4062], ["As", 0.8968, 0.6214, 0.4108], ["Ga", 0.0014, 0.2551, 0.3644], ["In", 0.2467, 0.9967, 0.3614], ["Ga", 0.0073, 0.7493, 0.3645], ["In", 0.2516, 0.504, 0.3658], ["Ga", 0.507, 0.2551, 0.3624], ["In", 0.7591, 0.0121, 0.3632], ["Ga", 0.5096, 0.7599, 0.3608], ["In", 0.7516, 0.5003, 0.3659], ["As", 0.1151, 0.125, 0.3179], ["As", 0.385, 0.375, 0.3179], ["As", 0.1151, 0.625, 0.3179], ["As", 0.385, 0.875, 0.3179], ["As", 0.6151, 0.125, 0.3179], ["As", 0.885, 0.375, 0.3179], ["As", 0.6151, 0.625, 0.3179], ["As", 0.885, 0.875, 0.3179], ["Ga", 0.0, 0.0, 0.2725], ["In", 0.25, 0.25, 0.2725], ["Ga", 0.0, 0.5, 0.2725], ["In", 0.25, 0.75, 0.2725], ["Ga", 0.5, 0.0, 0.2725], ["In", 0.75, 0.25, 0.2725], ["Ga", 0.5, 0.5, 0.2725], ["In", 0.75, 0.75, 0.2725], ["As", 0.1151, 0.375, 0.2271], ["As", 0.385, 0.125, 0.2271], ["As", 0.1151, 0.875, 0.2271], ["As", 0.385, 0.625, 0.2271], ["As", 0.6151, 0.375, 0.2271], ["As", 0.885, 0.125, 0.2271], ["As", 0.6151, 0.875, 0.2271], ["As", 0.885, 0.625, 0.2271], ["Ga", 0.0, 0.25, 0.1817], ["In", 0.25, 0.0, 0.1817], ["Ga", 0.0, 0.75, 0.1817], ["In", 0.25, 0.5, 0.1817], ["Ga", 0.5, 0.25, 0.1817], ["In", 0.75, 0.0, 0.1817], ["Ga", 0.5, 0.75, 0.1817], ["In", 0.75, 0.5, 0.1817], ["As", 0.1151, 0.125, 0.1362], ["As", 0.385, 0.375, 0.1362], ["As", 0.1151, 0.625, 0.1362], ["As", 0.385, 0.875, 0.1362], ["As", 0.6151, 0.125, 0.1362], ["As", 0.885, 0.375, 0.1362], ["As", 0.6151, 0.625, 0.1362], ["As", 0.885, 0.875, 0.1362], ["Ga", 0.9993, 0.0095, 0.0888], ["In", 0.2487, 0.2492, 0.0909], ["Ga", 0.9939, 0.5025, 0.0921], ["In", 0.2573, 0.7429, 0.0906], ["Ga", 0.5005, 0.9942, 0.0904], ["In", 0.7547, 0.2458, 0.0909], ["Ga", 0.4996, 0.4966, 0.0909], ["In", 0.7401, 0.7566, 0.0902], ["As", 0.1006, 0.3722, 0.0467], ["As", 0.3671, 0.1023, 0.0482], ["As", 0.1159, 0.8726, 0.0499], ["As", 0.377, 0.6053, 0.0414], ["As", 0.6177, 0.3721, 0.0479], ["As", 0.8785, 0.1275, 0.039], ["As", 0.6098, 0.8713, 0.0387], ["As", 0.8761, 0.6279, 0.047], ["Ga", 0.969, 0.2816, 0.9956], ["In", 0.2632, 0.9465, 0.997], ["Ga", 0.9788, 0.7709, 0.0064], ["In", 0.1896, 0.525, 0.0005], ["Ga", 0.5138, 0.2117, 0.0163], ["In", 0.7593, 0.9822, 0.9901], ["Ga", 0.4885, 0.7368, 0.9971], ["In", 0.7633, 0.4888, 0.0002], ["Al", 0.9126, 0.2927, 0.5339], ["O", 0.883, 0.467, 0.7242], ["O", 0.232, 0.646, 0.7555], ["O", 0.3342, 0.9708, 0.6254], ["Al", 0.8963, 0.4006, 0.7737], ["Al", 0.5494, 0.5583, 0.8339], ["Al", 0.6512, 0.7352, 0.9056], ["N", 0.0958, 0.9134, 0.627], ["O", 0.3306, 0.016, 0.7129], ["N", 0.0375, 0.3707, 0.8766], ["O", 0.2363, 0.8021, 0.823], ["O", 0.9165, 0.8902, 0.7253], ["Al", 0.3265, 0.9205, 0.828], ["O", 0.1662, 0.1193, 0.5748], ["O", 0.7759, 0.6601, 0.9184], ["Al", 0.252, 0.6414, 0.6984], ["O", 0.6205, 0.122, 0.9887], ["Al", 0.3354, 0.5976, 0.53], ["Al", 0.3161, 0.3085, 0.743], ["Al", 0.9938, 0.9295, 0.9332], ["Al", 0.3528, 0.5612, 0.774], ["O", 0.7457, 0.024, 0.8413], ["O", 0.151, 0.8884, 0.7534], ["Al", 0.8054, 0.6762, 0.6273], ["O", 0.6978, 0.5304, 0.5414], ["Al", 0.9355, 0.4333, 0.9148], ["Al", 0.1466, 0.7499, 0.7809], ["O", 0.2166, 0.2043, 0.7432], ["O", 0.8268, 0.3741, 0.5698], ["N", 0.2031, 0.4138, 0.9467], ["O", 0.9313, 0.9017, 0.5525], ["Al", 0.8456, 0.5789, 0.537], ["Al", 0.7312, 0.7325, 0.8094], ["Al", 0.9278, 0.644, 0.7983], ["O", 0.0207, 0.3079, 0.7804], ["O", 0.5845, 0.7559, 0.5381], ["O", 0.0831, 0.6909, 0.5847], ["Al", 0.8946, 0.7013, 0.8916], ["N", 0.4647, 0.5432, 0.5005], ["Al", 0.1002, 0.6816, 0.9248], ["N", 0.3122, 0.0474, 0.7928], ["N", 0.5443, 0.0712, 0.8947], ["Al", 0.3086, 0.4861, 0.5982], ["Al", 0.6006, 0.5671, 0.6565], ["O", 0.8155, 0.7125, 0.5147], ["O", 0.7882, 0.2919, 0.7729], ["O", 0.3697, 0.6346, 0.5822], ["O", 0.1476, 0.1873, 0.8447], ["Al", 0.5356, 0.194, 0.8611], ["O", 0.6846, 0.1861, 0.6909], ["O", 0.4442, 0.8698, 0.4822], ["O", 0.8168, 0.3498, 0.9017], ["Al", 0.1531, 0.0491, 0.5247], ["O", 0.6822, 0.8785, 0.9156], ["O", 0.6973, 0.9207, 0.6962], ["O", 0.9975, 0.228, 0.9399], ["Al", 0.4436, 0.2885, 0.5962], ["N", 0.5966, 0.3161, 0.609], ["O", 0.5572, 0.4482, 0.7997], ["Al", 0.4049, 0.6805, 0.6324], ["O", 0.9932, 0.5777, 0.9002], ["O", 0.3398, 0.3575, 0.6933], ["Al", 0.8726, 0.0133, 0.5134], ["Al", 0.0585, 0.846, 0.5779], ["O", 0.5353, 0.9293, 0.5765], ["O", 0.9334, 0.0248, 0.898], ["O", 0.837, 0.1647, 0.5188], ["N", 0.4015, 0.6274, 0.8243], ["O", 0.4579, 0.2509, 0.9633], ["N", 0.7878, 0.6308, 0.7743], ["O", 0.815, 0.3553, 0.6536], ["Al", 0.3408, 0.3229, 0.9441], ["Al", 0.1207, 0.3011, 0.9166], ["O", 0.8844, 0.5988, 0.5886], ["Al", 0.591, 0.1694, 0.9385], ["Al", 0.2699, 0.5079, 0.9071], ["N", 0.6174, 0.706, 0.8472], ["O", 0.2452, 0.2156, 0.9222], ["O", 0.7847, 0.0773, 0.7587], ["Al", 0.2843, 0.1518, 0.8334], ["O", 0.0987, 0.3423, 0.6935], ["Al", 0.4475, 0.459, 0.6918], ["O", 0.5514, 0.0357, 0.7446], ["Al", 0.616, 0.05, 0.6939], ["O", 0.3527, 0.0206, 0.9472], ["O", 0.7501, 0.7902, 0.5967], ["N", 0.4081, 0.8419, 0.8802], ["O", 0.6114, 0.2158, 0.8161], ["O", 0.6382, 0.6362, 0.7042], ["O", 0.0877, 0.6664, 0.9783], ["O", 0.9877, 0.5544, 0.5143], ["O", 0.221, 0.4996, 0.8565], ["Al", 0.8998, 0.0262, 0.845], ["O", 0.4242, 0.4123, 0.5654], ["O", 0.5277, 0.058, 0.4972], ["Al", 0.549, 0.8915, 0.761], ["Al", 0.8019, 0.8281, 0.5479], ["Al", 0.6797, 0.3965, 0.9043], ["O", 0.0269, 0.0533, 0.4966], ["N", 0.4265, 0.1502, 0.5732], ["Al", 0.233, 0.0674, 0.9191], ["Al", 0.2159, 0.3849, 0.6625], ["N", 0.5555, 0.7308, 0.6376], ["Al", 0.4276, 0.9791, 0.903], ["Al", 0.6018, 0.6216, 0.5146], ["O", 0.594, 0.2796, 0.9002], ["Al", 0.2102, 0.0364, 0.7479], ["O", 0.0627, 0.0783, 0.7424], ["O", 0.595, 0.501, 0.8814], ["Al", 0.6878, 0.0071, 0.8908], ["Al", 0.4872, 0.321, 0.7972], ["O", 0.3407, 0.4106, 0.78], ["Al", 0.1681, 0.8148, 0.6576], ["O", 0.9278, 0.2384, 0.7083], ["Al", 0.4607, 0.0326, 0.6054], ["O", 0.6899, 0.853, 0.7755], ["Al", 0.9649, 0.7484, 0.7081], ["O", 0.6167, 0.3309, 0.5174], ["Al", 0.0663, 0.2304, 0.7341], ["O", 0.4542, 0.5344, 0.6444], ["Al", 0.3745, 0.7499, 0.9241], ["Al", 0.6681, 0.3165, 0.658], ["O", 0.3997, 0.2801, 0.4928], ["Al", 0.598, 0.7975, 0.5909], ["O", 0.1326, 0.9834, 0.943], ["Al", 0.6719, 0.3817, 0.5652], ["Al", 0.6176, 0.7806, 0.6872], ["O", 0.4448, 0.2352, 0.7538], ["N", 0.9083, 0.8878, 0.9774], ["O", 0.173, 0.9188, 0.5505], ["Al", 0.0695, 0.506, 0.8481], ["Al", 0.9455, 0.3787, 0.6837], ["O", 0.0986, 0.6485, 0.8274], ["O", 0.2186, 0.5045, 0.553], ["Al", 0.8518, 0.4606, 0.6155], ["Al", 0.7824, 0.9317, 0.7419], ["Al", 0.1177, 0.6104, 0.5376], ["O", 0.9141, 0.4209, 0.9707], ["Al", 0.8757, 0.1855, 0.9028], ["O", 0.4045, 0.4531, 0.9233], ["Al", 0.782, 0.5975, 0.7209], ["Al", 0.0828, 0.598, 0.6369], ["Al", 0.5314, 0.5307, 0.9305], ["O", 0.0098, 0.792, 0.9084], ["O", 0.0081, 0.7171, 0.7608], ["O", 0.0505, 0.3005, 0.5509], ["Al", 0.5634, 0.9163, 0.5216], ["N", 0.5201, 0.6828, 0.9396], ["O", 0.514, 0.0179, 0.6573], ["N", 0.8896, 0.185, 0.8437], ["O", 0.4587, 0.8714, 0.802], ["N", 0.3155, 0.7713, 0.6674], ["O", 0.9617, 0.9441, 0.8089], ["O", 0.722, 0.9367, 0.5245], ["O", 0.88, 0.3716, 0.4867], ["O", 0.9504, 0.4968, 0.8122], ["O", 0.2715, 0.1031, 0.4981], ["Al", 0.1682, 0.2668, 0.5789], ["N", 0.2488, 0.6645, 0.9077], ["Al", 0.2048, 0.9918, 0.6009], ["O", 0.393, 0.5695, 0.7211], ["O", 0.3025, 0.0354, 0.8712], ["O", 0.6459, 0.4565, 0.9536], ["Al", 0.415, 0.0893, 0.7524], ["Al", 0.7569, 0.1698, 0.8091], ["O", 0.4059, 0.2442, 0.8399], ["Al", 0.2492, 0.6592, 0.847], ["O", 0.5921, 0.422, 0.6877], ["O", 0.3558, 0.8054, 0.9749], ["O", 0.8696, 0.9263, 0.4665], ["N", 0.2716, 0.3281, 0.6131], ["Al", 0.0238, 0.2608, 0.8335], ["Al", 0.4762, 0.7621, 0.8385], ["O", 0.8643, 0.729, 0.8401], ["O", 0.7226, 0.5455, 0.6281], ["Al", 0.3934, 0.9136, 0.6775], ["Al", 0.0135, 0.9483, 0.7602], ["Al", 0.4142, 0.1431, 0.5185], ["O", 0.9867, 0.4773, 0.6413], ["N", 0.2234, 0.677, 0.5048], ["O", 0.498, 0.8374, 0.714], ["N", 0.2266, 0.5381, 0.6488], ["Al", 0.4763, 0.392, 0.5151], ["N", 0.0941, 0.6994, 0.6812], ["O", 0.7483, 0.12, 0.9243], ["Al", 0.7972, 0.2028, 0.7285], ["O", 0.6423, 0.6368, 0.4624], ["N", 0.8441, 0.693, 0.6803]]}, "definitions": "The barrier for holes is the channel's valence edge less the insulator's, and that for electrons is the insulator's conduction edge less the channel's. By our own rule, the glass's valence edge passes over one filled level for every 20 anions, which in oxides usually puts it 0.2 to 0.7 eV under the highest, and with nitrogen can put it further. Its conduction edge passes over up to as many empty levels that are spread over fewer than ten atoms.", "run_times": ["r²SCAN and HSE06 on the channel's crystal in our DFT code (8 atoms): 279 s on 16 vCPUs (AMD EPYC).", "melt, quench and vibrations of the glass with PET-MAD, 6 runs (130 atoms): 1,934 to 3,005 s each on 4 vCPUs (AMD EPYC).", "r²SCAN relaxation of the glass in our DFT code, 6 runs (130 atoms): 76 to 394 s each on 16 vCPUs (AMD EPYC, Intel Xeon).", "levels of the glass in our DFT code, once with HSE06 and twice with dielectric-dependent PBE0, 6 runs (130 atoms): 138 to 437 s each on 16 vCPUs (AMD EPYC, Intel Xeon).", "melt and quench of the insulator on the channel with PET-MAD, 10 runs (276 atoms): 1,224 to 3,676 s each on 16 vCPUs (AMD EPYC).", "r²SCAN relaxation of the stack in our DFT code, 10 runs (276 atoms): 191 to 1,202 s each on 16 vCPUs (AMD EPYC, Intel Xeon)."]}